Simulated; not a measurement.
{"formula": "Sc8RuGa2", "space_group": "C2/m", "property": "electric field gradients and quadrupole couplings", "method": {"name": "r²SCAN", "program": "dft", "known_error": "In our tests on 74 crystals, none a known magnet or with a U, 83 quadrupole couplings lay typically 10% from the measured ones, but small ones can be far off, and in four salts with nearly degenerate d orbitals Fe's Mössbauer splittings were mostly 1.6 to 3 times too large."}, "notes": ["The gradients are for atoms at rest. Vzz is the tensor's principal value of largest size. A coupling is the size of eQVzz/h, for the isotope's tabulated quadrupole moment Q (Stone, IAEA, INDC(NDS)-0833, 2021). A site's number counts its element's sites in the structure's order.", "The gradients are those of the magnetic state, whose order, uneven filling of the orbitals or slight distortion can give a site a gradient or an asymmetry that the structure's symmetry forbids. Where it makes a site's atoms differ, the largest is given. An NQR line leaves out the hyperfine field of that order, which would split it."], "caution": "Some of these results are doubtful; see the notes after them.", "structure": {"cell": {"a": 16.017, "b": 4.866, "c": 6.464, "beta": 113.22}, "sites": [["Sc", "4i", 0.0975, 0, 0.4267], ["Sc", "4i", 0.1545, 0, 0.9426], ["Sc", "4i", 0.3054, 0, 0.7277], ["Sc", "4i", 0.4849, 0, 0.2206], ["Ru", "2a", 0, 0, 0], ["Ga", "4i", 0.3238, 0, 0.3138]], "relaxed_in": "r²SCAN", "starting_structure": "a calculated one from the Alexandria database"}, "values": {"sites": {"Sc1": {"Vzz_1e21_V_per_m2": -1.91, "asymmetry": 0.83, "isotope": "45Sc", "quadrupole_coupling_size_MHz": 10.2, "highest_NQR_line_MHz": 2.02}, "Sc2": {"Vzz_1e21_V_per_m2": -2.89, "asymmetry": 0.22, "isotope": "45Sc", "quadrupole_coupling_size_MHz": 15.3, "highest_NQR_line_MHz": 3.27}, "Sc3": {"Vzz_1e21_V_per_m2": -1.68, "asymmetry": 0.5, "isotope": "45Sc", "quadrupole_coupling_size_MHz": 8.95, "highest_NQR_line_MHz": 1.87}, "Sc4": {"Vzz_1e21_V_per_m2": 2.2, "asymmetry": 0.41, "isotope": "45Sc", "quadrupole_coupling_size_MHz": 11.7, "highest_NQR_line_MHz": 2.46}, "Ru": {"Vzz_1e21_V_per_m2": -12.0, "asymmetry": 0.55, "isotope": "101Ru", "quadrupole_coupling_size_MHz": 134, "highest_NQR_line_MHz": 38.1}, "Ga": {"Vzz_1e21_V_per_m2": -2.67, "asymmetry": 0.81, "Vzz_axis": "along b", "isotope": "69Ga", "quadrupole_coupling_size_MHz": 11.1, "highest_NQR_line_MHz": 6.1}}}, "ground_state": {"method": "r²SCAN", "program": "dft", "energy_above_hull_meV_per_atom": 36, "magnetic_order": "ferromagnetic", "kind_of_order_is_decided_in_this_method": false}, "notes_on_the_results": {"notes": ["By Löwdin's projections, Ga's p orbital along the axis of Vzz holds 1.07 electrons, and the two across it 1.01 each on average. These counts move charge from anions to cations, so they compare only between sites with like neighbours, and to about 0.03 electron. In our tests an imbalance of under 0.2 electron followed the gradient poorly.", "At Sc1, Sc2, Sc3, Sc4 and Ru, a coarser mesh of k-points may change the gradient by up to a quarter, or by 0.04 × 10²¹ V/m² where it is small.", "Where the asymmetry is near 1, Vzz's sign and axis say little.", "The remaining notes are on the crystal's structure and ground state.", "The magnetic order is undecided, since the lowest states are too close to rank with confidence. DFT often gives a metal weak moments that the real one lacks, so this one's may not be real."]}, "run_times": {"this_property": ["r²SCAN single point with electric field gradients, 2 runs (11 atoms, spin-polarised): 44 s (384 k-points) and 82 s (960 k-points) on 16 vCPUs (AMD EPYC).", "r²SCAN single point (11 atoms, 384 k-points, spin-polarised): 60 s on 16 vCPUs (AMD EPYC).", "Together these used 50 vCPU-minutes."]}}